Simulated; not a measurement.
{"material": "amorphous SiO₂/largely crystalline HfO₂ with an oxide layer of 75% Be and 25% Y", "family": "dipole layers between amorphous silica and largely crystalline hafnia", "design": {"dopant": "Be", "codopant": "Y", "share": 25}, "added_cations_1e14_per_cm2": {"Be": 5.44, "Y": 1.81}, "method": "Learned potentials made this structure. NEP89 quenched the two films, and PET-MAD relaxed them, and then, with every mass set to 25 u, melted the middle of the stack at 5000 K, held it at 3200 K for 4.5 ps, cooled it to 1400 K in 9 ps and then to 100 K, and relaxed it. r²SCAN at 500 eV (PAW, Γ point, dipole correction) then relaxed it for up to 12 steps, towards 0.12 eV/Å. Atoms tagged 0 stayed where the potentials put them, and those tagged 2 moved as one body. The undoped stacks' and crystalline oxides' values were calculated beforehand in the DFT code, with the same PAW files. A threshold shift is the vacuum step of a blank, which is the same stack with a layer of HfO₂, less this stack's.", "check_against_measurements": "This method missed its check: for six elements, differences between mean shifts were 0.32 V off, where 0.25 was allowed and predicting no change gives 0.44. That supports a large change's direction, and not its size. The other quantities are unchecked. No measured shift was compared for Be. Measured with Y alone, in other stacks: −0.14 V for 0.1 nm of its oxide, and −0.22 V for 0.7 nm (Zheng et al., IEEE Transactions on Electron Devices, 2022).", "limits": "There is no silicon channel, gate metal or fixed charge, and the layer was put at the interface by hand. The potentials have no explicit long-range electrostatics. PET-MAD's energies favour large dipoles more than r²SCAN's do, so it probably exaggerates differences between layers. The slab's free faces can set its gap. The melt's height is fixed by an assumed volume for each oxide, which the added thickness mostly repeats.", "note": "This is one small glass. Its step scatters from glass to glass by 0.6 to 1.2 V, depending on the layer, so only the mean of many is a prediction. A state's shares are as the DFT code divides it among the atoms, and another division would give other shares.", "zero_of_the_shifts": "The blank only adds HfO₂ to HfO₂, which should shift nothing, yet its vacuum step lies 0.26 ± 0.05 V from that of the stack with no layer, for an unknown cause. So the zero of these shifts is unsure by about that much, and those from the blank were mostly more negative than the measured ones. This layer's mean shift is negative from the blank and positive from the stack with no layer, so the calculation doesn't show which way it moves a threshold.", "threshold_shift_of_all_cells_V": {"mean": -0.084, "standard_error": 0.073, "cells": 128, "mean_from_the_stack_with_no_layer": 0.18}, "r2SCAN": {"vacuum_step_hafnia_less_silica_eV": -2.001, "slab_gap_eV": 3.91, "highest_filled_state_shares": {"O": 0.94, "Si": 0.01, "Hf": 0.02, "Be": 0.03, "Y": 0.0}, "lowest_empty_state_shares": {"O": 0.39, "Si": 0.0, "Hf": 0.61, "Be": 0.0, "Y": 0.0}, "threshold_shift_V": 0.417, "largest_force_left_eV_per_angstrom": 0.067, "dopants": {"Be": {"effective_coordination_number": 3.21, "oxygen_bond_angstrom": 1.577, "share_of_its_oxygens_on_Si": 0.47, "share_of_its_oxygens_on_Hf": 0.47}, "Y": {"effective_coordination_number": 4.15, "oxygen_bond_angstrom": 2.233, "share_of_its_oxygens_on_Si": 0.78, "share_of_its_oxygens_on_Hf": 0.33}}, "Si_O_Si_bridges": 43, "oxygens_on_one_Si": 10, "O_O_bonds": 0}, "structure_from_the_learned_potentials": {"cell_angstrom": [10.5, 10.5, 28.0], "elements": "O O Si O O O O Si O O O Si O O O Si O Si Si O O O O O O O Si O Si Si O O O Si O O Si O Si O Si O O O O Si O O Si O Si O O O O Si O O Si O O Si Si O O Si Si O Si Si O O O Hf O Hf O Hf Hf Hf Hf Hf O O O O O Hf O O O O O O O Hf O Hf O Hf O Hf O O Hf O Hf O Hf O O O Hf O O O O Hf O O O O O Hf O Hf Hf O O O Hf O Hf O O O O Hf O Hf O O O O O Be Y O O Y Be Be Be O O Be O Be O O O", "tags": "01110110011110011111010011011001010100000110011000001100011110110000110111122212122222121112121122212221112212111122212212121121121111112222212111111111111111111", "positions_angstrom": [[8.967, 6.445, 8.287], [7.817, 9.182, 12.386], [1.544, 3.6, 11.969], [4.922, 6.878, 9.831], [9.405, 0.626, 8.173], [0.675, 5.018, 12.206], [9.245, 4.941, 10.439], [9.169, 3.607, 6.418], [5.308, 5.463, 5.46], [5.484, 3.71, 13.647], [7.357, 2.466, 15.35], [1.687, 9.36, 13.951], [3.784, 7.091, 12.367], [7.286, 8.563, 8.051], [1.901, 3.538, 7.7], [1.93, 10.338, 10.983], [8.404, 0.46, 10.562], [2.027, 4.329, 9.089], [9.647, 10.468, 9.625], [2.699, 9.51, 9.779], [4.008, 9.13, 7.54], [3.61, 4.719, 9.248], [6.119, 5.39, 7.892], [0.86, 5.498, 8.961], [6.237, 7.222, 12.329], [5.828, 0.027, 11.307], [3.455, 10.267, 8.536], [8.663, 4.333, 13.029], [4.98, 6.553, 11.428], [6.698, 5.622, 6.34], [3.082, 10.198, 5.378], [0.556, 0.388, 10.292], [2.336, 0.606, 7.712], [7.405, 0.157, 11.79], [7.866, 4.524, 5.993], [0.839, 2.409, 12.755], [9.377, 0.523, 6.546], [7.292, 7.122, 5.985], [1.704, 3.716, 6.098], [3.676, 7.601, 5.244], [1.979, 0.696, 6.117], [1.466, 9.6, 12.335], [7.637, 7.448, 10.306], [3.804, 6.419, 7.424], [4.608, 0.813, 9.058], [7.059, 1.024, 14.591], [5.111, 2.508, 11.211], [8.884, 2.026, 6.094], [8.414, 7.812, 8.962], [9.402, 3.874, 8.004], [4.685, 5.792, 8.615], [0.396, 0.261, 5.969], [1.61, 3.396, 10.339], [5.525, 0.407, 14.52], [2.661, 4.949, 5.535], [9.754, 5.168, 8.908], [0.123, 4.007, 5.736], [1.933, 7.749, 14.092], [4.709, 3.706, 12.254], [8.005, 10.385, 15.262], [9.032, 6.772, 12.387], [7.172, 8.71, 6.417], [9.544, 5.216, 12.03], [3.174, 0.855, 11.351], [8.358, 9.813, 6.048], [4.127, 9.036, 5.923], [3.829, 6.07, 5.842], [2.122, 2.226, 5.541], [7.779, 7.647, 11.883], [4.674, 1.055, 10.713], [5.762, 9.239, 5.751], [9.6, 8.846, 9.38], [8.785, 4.429, 16.827], [7.324, 2.909, 17.504], [3.886, 1.54, 18.78], [3.842, 9.338, 21.221], [0.34, 5.457, 22.701], [2.089, 1.501, 22.324], [3.815, 8.364, 17.35], [7.337, 4.094, 21.231], [5.591, 5.545, 18.625], [2.09, 6.754, 22.329], [9.08, 5.504, 20.749], [7.342, 7.902, 22.756], [9.078, 0.253, 20.738], [0.34, 7.899, 22.751], [3.9, 9.554, 19.126], [0.339, 4.091, 21.226], [7.413, 9.526, 18.99], [1.958, 7.025, 16.835], [1.486, 1.948, 17.792], [5.593, 8.223, 20.94], [9.259, 7.211, 16.895], [2.089, 5.503, 20.745], [0.372, 6.951, 18.825], [0.404, 8.368, 17.381], [7.337, 2.649, 22.753], [7.339, 9.34, 21.221], [9.086, 2.977, 20.937], [9.054, 5.756, 18.372], [9.089, 8.224, 20.937], [0.338, 9.339, 21.222], [7.334, 0.207, 22.695], [0.271, 4.42, 18.749], [7.548, 8.454, 16.69], [0.343, 9.789, 19.084], [9.085, 1.503, 22.323], [5.588, 2.977, 20.939], [2.21, 0.404, 18.692], [5.591, 5.506, 20.747], [3.773, 4.32, 19.072], [3.15, 10.05, 14.303], [0.181, 3.09, 16.804], [10.244, 1.641, 15.332], [3.841, 0.204, 22.694], [2.091, 2.974, 20.934], [0.34, 2.647, 22.746], [8.951, 0.341, 18.707], [5.587, 0.254, 20.735], [3.84, 7.898, 22.751], [7.368, 4.379, 19.076], [2.09, 8.224, 20.937], [4.102, 7.626, 15.551], [5.591, 6.753, 22.334], [9.192, 2.024, 17.695], [3.912, 2.89, 17.24], [5.588, 1.5, 22.324], [7.053, 6.813, 18.05], [5.607, 4.272, 17.05], [0.332, 0.206, 22.694], [5.632, 0.335, 18.608], [0.722, 3.838, 14.999], [2.053, 5.608, 18.488], [9.37, 9.741, 17.037], [2.766, 5.604, 14.524], [3.474, 1.976, 15.609], [7.336, 5.457, 22.711], [9.088, 6.754, 22.333], [3.836, 2.646, 22.753], [3.84, 4.09, 21.228], [2.087, 0.251, 20.741], [2.3, 4.338, 16.873], [3.84, 5.456, 22.703], [3.944, 6.777, 18.533], [7.252, 1.551, 19.054], [0.364, 2.525, 14.198], [5.187, 8.623, 14.017], [7.518, 1.203, 13.01], [5.614, 9.335, 17.119], [7.223, 4.482, 14.53], [2.652, 6.944, 15.349], [3.976, 0.797, 14.807], [9.722, 0.12, 15.423], [6.867, 7.674, 15.086], [0.408, 9.637, 14.91], [2.661, 6.578, 13.327], [5.271, 4.992, 11.446], [2.026, 4.561, 15.282], [3.094, 3.827, 12.417], [2.168, 9.553, 17.202], [5.693, 1.72, 17.15]]}, "structure_after_r2SCAN": {"cell_angstrom": [10.5, 10.5, 28.0], "elements": "O O Si O O O O Si O O O Si O O O Si O Si Si O O O O O O O Si O Si Si O O O Si O O Si O Si O Si O O O O Si O O Si O Si O O O O Si O O Si O O Si Si O O Si Si O Si Si O O O Hf O Hf O Hf Hf Hf Hf Hf O O O O O Hf O O O O O O O Hf O Hf O Hf O Hf O O Hf O Hf O Hf O O O Hf O O O O Hf O O O O O Hf O Hf Hf O O O Hf O Hf O O O O Hf O Hf O O O O O Be Y O O Y Be Be Be O O Be O Be O O O", "tags": "01110110011110011111010011011001010100000110011000001100011110110000110111122212122222121112121122212221112212111122212212121121121111112222212111111111111111111", "positions_angstrom": [[8.967, 6.445, 8.287], [7.732, 9.071, 12.444], [1.581, 3.492, 11.899], [5.003, 6.849, 9.829], [9.405, 0.626, 8.173], [0.734, 4.911, 12.194], [9.264, 4.917, 10.442], [9.169, 3.607, 6.418], [5.308, 5.463, 5.46], [5.513, 3.686, 13.626], [7.511, 2.335, 15.212], [1.833, 9.131, 13.88], [3.897, 6.97, 12.318], [7.286, 8.563, 8.051], [1.901, 3.538, 7.7], [1.954, 10.27, 10.977], [8.413, 0.284, 10.524], [2.023, 4.335, 9.075], [9.686, 10.406, 9.586], [2.722, 9.47, 9.762], [4.008, 9.13, 7.54], [3.593, 4.746, 9.255], [6.119, 5.39, 7.892], [0.86, 5.498, 8.961], [6.368, 6.974, 12.333], [5.829, -0.11, 11.262], [3.455, 10.267, 8.536], [8.694, 4.372, 13.042], [5.084, 6.42, 11.39], [6.698, 5.622, 6.34], [3.082, 10.198, 5.378], [0.576, 0.317, 10.296], [2.336, 0.606, 7.712], [7.401, 0.031, 11.736], [7.866, 4.524, 5.993], [0.884, 2.246, 12.602], [9.377, 0.523, 6.546], [7.292, 7.122, 5.985], [1.704, 3.716, 6.098], [3.676, 7.601, 5.244], [1.979, 0.696, 6.117], [1.523, 9.459, 12.301], [7.664, 7.476, 10.319], [3.804, 6.419, 7.424], [4.608, 0.813, 9.058], [7.202, 0.889, 14.479], [5.199, 2.376, 11.254], [8.884, 2.026, 6.094], [8.414, 7.812, 8.962], [9.402, 3.874, 8.004], [4.685, 5.792, 8.615], [0.396, 0.261, 5.969], [1.619, 3.342, 10.277], [5.675, 0.238, 14.406], [2.661, 4.949, 5.535], [9.754, 5.168, 8.908], [0.123, 4.007, 5.736], [2.038, 7.519, 14.01], [4.759, 3.608, 12.221], [8.15, 10.225, 15.117], [9.192, 6.774, 12.33], [7.172, 8.71, 6.417], [9.614, 5.179, 12.022], [3.198, 0.781, 11.362], [8.358, 9.813, 6.048], [4.127, 9.036, 5.923], [3.829, 6.07, 5.842], [2.122, 2.226, 5.541], [7.859, 7.549, 11.892], [4.696, 0.966, 10.712], [5.762, 9.239, 5.751], [9.66, 8.796, 9.304], [9.046, 4.166, 16.706], [7.567, 2.637, 17.334], [4.095, 1.244, 18.556], [4.079, 9.029, 21.027], [0.578, 5.148, 22.507], [2.326, 1.193, 22.131], [4.019, 8.074, 17.186], [7.574, 3.785, 21.037], [5.824, 5.266, 18.456], [2.327, 6.445, 22.135], [9.317, 5.195, 20.556], [7.579, 7.593, 22.562], [9.315, -0.055, 20.544], [0.577, 7.591, 22.558], [4.131, 9.262, 18.942], [0.577, 3.782, 21.033], [7.631, 9.227, 18.802], [2.189, 6.76, 16.694], [1.625, 1.661, 17.682], [5.83, 7.915, 20.746], [9.481, 6.928, 16.738], [2.326, 5.194, 20.552], [0.604, 6.671, 18.63], [0.612, 8.119, 17.16], [7.574, 2.34, 22.56], [7.576, 9.031, 21.028], [9.323, 2.669, 20.744], [9.307, 5.486, 18.227], [9.326, 7.915, 20.743], [0.576, 9.03, 21.029], [7.571, -0.102, 22.502], [0.514, 4.132, 18.607], [7.763, 8.135, 16.587], [0.562, 9.478, 18.883], [9.322, 1.194, 22.13], [5.825, 2.668, 20.746], [2.416, 0.125, 18.498], [5.828, 5.197, 20.554], [4.039, 4.014, 18.886], [3.314, 9.798, 14.199], [0.382, 2.83, 16.652], [10.408, 1.389, 15.177], [4.078, -0.105, 22.5], [2.328, 2.666, 20.741], [0.577, 2.338, 22.553], [9.168, 0.057, 18.525], [5.824, -0.054, 20.542], [4.077, 7.59, 22.558], [7.582, 4.081, 18.906], [2.327, 7.915, 20.743], [4.296, 7.365, 15.381], [5.828, 6.444, 22.14], [9.403, 1.742, 17.53], [4.169, 2.641, 17.059], [5.825, 1.191, 22.13], [7.301, 6.538, 17.941], [5.861, 4.052, 16.837], [0.569, -0.102, 22.5], [5.845, 0.05, 18.409], [0.938, 3.577, 14.865], [2.281, 5.335, 18.315], [9.523, 9.457, 16.866], [2.925, 5.382, 14.384], [3.616, 1.743, 15.461], [7.574, 5.148, 22.518], [9.326, 6.446, 22.139], [4.074, 2.338, 22.56], [4.077, 3.782, 21.034], [2.324, -0.057, 20.548], [2.542, 4.077, 16.717], [4.077, 5.148, 22.509], [4.18, 6.485, 18.365], [7.468, 1.242, 18.862], [0.501, 2.298, 14.062], [5.419, 8.45, 13.954], [7.596, 1.119, 12.898], [5.823, 9.046, 16.918], [7.227, 4.482, 14.53], [2.837, 6.702, 15.208], [4.124, 0.567, 14.657], [9.855, -0.111, 15.285], [7.078, 7.28, 15.01], [0.572, 9.366, 14.889], [2.774, 6.387, 13.217], [5.309, 4.851, 11.339], [2.241, 4.305, 15.135], [3.138, 3.697, 12.341], [2.402, 9.286, 17.012], [5.916, 1.464, 16.978]]}, "run_times": ["melt and quench of 2 cells with the learned potential PET-MAD, 64 runs (161 atoms): 2,073 to 7,025 s each on 4 vCPUs (AMD EPYC, Intel Xeon).", "r²SCAN relaxation, 128 runs (161 atoms): 112 to 794 s each on 16 vCPUs (AMD EPYC, Intel Xeon).", "HSE06 single point, 4 runs (161 atoms): 350 to 705 s each on 16 vCPUs (AMD EPYC, Intel Xeon)."]}